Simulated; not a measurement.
{"defect": "interstitial H", "place": "2.4 Å into the Al₀.₅Ga₀.₅N from interface 1, the Ga face, (0001), of GaN under Al₀.₅Ga₀.₅N", "stack": "Al₀.₅Ga₀.₅N on GaN(0001)", "series": ["interstitial H in a stack of Al₀.₅Ga₀.₅N on GaN(0001), by its depth at interface 1, the Ga face, (0001), of GaN under Al₀.₅Ga₀.₅N"], "model": "The clean cell has 320 atoms and is 12.7 × 11.0 Å in the plane. It repeats 13 Å of GaN and 13 Å of Al₀.₅Ga₀.₅N, with no vacuum. The cell is a coherent (0001) superlattice of 13 Å of GaN and 13 Å of Al₀.₅Ga₀.₅N, with GaN's r²SCAN lattice constant in the plane (a = 3.184 Å). The Al₀.₅Ga₀.₅N is stretched by 1.3%. An alloy is ordered, so that each site's four neighbours have their sublattice's mean composition, and its band edges differ somewhat from a random one's. The stack has no carriers to screen its interfaces' polarisation charges, so each layer has a field, and there is no electron gas. It was built from the ideal lattices, and r²SCAN relaxed its atoms and its period.", "method": "Plane-wave PAW DFT in our DFT code, with waves that fade out about a cutoff of 510 eV and end at 561, the one k-point (¼, ¼, ¼) and 0.01 eV of Gaussian smearing. The meta-GGA r²SCAN and the screened hybrid HSE06 each relaxed all the atoms, at a fixed lattice. The learned potential PET-MAD, which knows no charge, relaxed 70 starts near this site and proposed 32 forms. Rough neutral single points, and then the relaxed states' orbitals, suggested which charges could be stable with the Fermi level between about -0.3 and 3.9 eV on HSE06's scale below. No charge past ±4 was tried, nor past ±2 in a cell that differs from the clean one only by an O atom or an added H. r²SCAN relaxed the likeliest forms, and some that were built by rule, with the charge +1, 0 or −1. In each charge that it held, it also relaxed any new form among the lowest two that another learned potential found from those forms and 32 or more distortions. That search had two rounds, whose starts and forms are counted together, repeats included. The second had more and other distortions, and handed up to twice as many forms to r²SCAN. HSE06 relaxed the lowest of them and further starts, with the charge +1, 0 or −1. Each charge's lowest state was then solved again, in every functional, with a free spin and a search for lower electronic states. A charge counts only if it stays at the defect. Its periodic images are removed by this study's own solution of Komsa and Pasquarello's model, with a Gaussian charge and a fitted dipole between layers of calculated permittivity, lined up at the far atoms. As a check, HSE06 relaxed each state again in a cell of twice the area, without that search. A layer's band edges are calculated apart, in the same functional on a k-mesh, and lined up by the potential at its inner atoms. They are the bulk material's, and lack a thin layer's confinement, though a monolayer's are those of the lone sheet. A crystal's have r²SCAN's shift from spin–orbit coupling, which nothing else has, and a glass's lie in the tails of its bands. No energy has vibrations or temperature.", "known_errors": "Against 10 measured levels of dangling bonds at Si and SiC under SiO₂, HSE06 was 0.58 eV off on average (28% of the gap). That failed our check, as it did no better between like cases than predicting no change. On Si its +1/0 levels were on average 0.31 eV too low (28%), and its 0/−1 levels 0.13 eV too high (12%). On SiC those of a C adatom over a second-layer C, which may not be the measured centre, were 2.01 eV too high (62%). Against 46 measured levels of main-group defects in bulk crystals, placed in the middle of such stacks' channels, HSE06 gave a value for 43, and was 0.13 eV off on average (7% of the gap). That missed our marks, but beat predicting no change between like cases. Against 24 measured levels of transition metals placed likewise, HSE06 was 0.18 eV off on average (13% of the gap). That passed our check. Against 7 measured valence offsets of heterojunctions, HSE06 was 0.12 eV off on average (23% of their size). That missed our marks, but beat predicting no change between like cases. HSE06's isotropic hyperfine couplings were a median of 22% from 9 measured ones. That missed our marks, but beat predicting no change between like cases. A 4×4 k-mesh moved r²SCAN's formation energies of seven defects by up to 0.03 eV (about 1%) in a stack on Si that is 12 Å wide, and a Si vacancy's by 0.18 eV (about 5%) in one of 11 Å. The search for forms had one round unless the method says two, and it can miss a lower one, above all in a glass. After one round, a harder search put some charge over 0.1 eV lower in r²SCAN in 18 of 70 random defects, by 0.55 eV on average (19% of those formation energies) and up to 1.3. After two, a third round did so in 8 of 50 others, by 0.47 eV on average (23% of those formation energies) and up to 1.0. A state with fewer than two unpaired electrons had our DFT code's light search for lower electronic states, and its standard one lowered none of 180 such states. In 139 defects, VASP's r²SCAN levels on the same structures differed by 0.02 eV on average (0.8% of the first layer's HSE06 gap).", "notes": ["At a level outside the gap of GaN, one of the two charges would in time give its carrier to those bands. It stays at the defect here, since this thin cell's gap is wider or its own atoms hold it."], "conventions": "Edges, levels and orbitals count from each functional's own valence edge of GaN, where that layer comes nearest to the defect. A formation energy has the Fermi level there, and exchanges atoms with H₂ molecules. Atoms keep their numbers in the clean stack. The near atoms' places count from the defect's centre, with z across the layers. Each is at its periodic image nearest that, so a bond may cross the cell's edge. An IAO charge is an atom's charge in our DFT code's intrinsic atomic orbitals. A distortion includes any shift of whole layers against each other, which so small a cell can exaggerate.", "band_edges_eV": {"HSE06": {"GaN": {"valence": 0.0, "conduction": 3.21}, "Al₀.₅Ga₀.₅N": {"valence": -0.31, "conduction": 3.84}}, "HISS": {"GaN": {"valence": 0.0, "conduction": 4.06}, "Al₀.₅Ga₀.₅N": {"valence": -0.34, "conduction": 4.72}}, "TASK": {"GaN": {"valence": 0.0, "conduction": 3.11}, "Al₀.₅Ga₀.₅N": {"valence": -0.31, "conduction": 3.86}}, "r²SCAN": {"GaN": {"valence": 0.0, "conduction": 2.36}, "Al₀.₅Ga₀.₅N": {"valence": -0.3, "conduction": 3.05}}, "G₀W₀ from HSE06, in the bulk crystal, on HSE06's scale, with no like correction to the defect's levels": {"known_error": "G₀W₀'s edges aren't shown to be better than the hybrids'. It has no vertex terms or vibrations, its gap of Si is 1.41 eV, or 26% over the 1.12 measured at room temperature, and a start from r²SCAN made seven crystals' gaps 6 to 15% narrower.", "GaN": {"valence": -0.8, "conduction": 3.11}, "Al₀.₅Ga₀.₅N": {"valence": -1.17, "conduction": 3.82}}}, "lowest held charges as the Fermi level rises through the gap of GaN": {"HSE06": ["+1", "−1"], "HISS": ["+1", "−1"], "TASK": ["+1", "−1"], "r²SCAN": ["+1", "−1"]}, "charge_transition_levels": [{"charges": "+1/0", "eV": {"HSE06": 3.56, "HISS": 4.15, "TASK": 3.24, "r²SCAN": 2.85}, "against GaN": {"over the conduction edge": ["HSE06", "HISS", "TASK", "r²SCAN"]}, "in_HSE06": {"both_charges_can_be_the_lowest": false, "mass_weighted_distortion_angstrom_root_u": 6.7, "note": "The two charges differ in their bonds, so the distortion and any relaxation energy include that rebonding, which may have a barrier.", "from the edges of GaN, eV": {"over_valence": 3.56, "under_conduction": -0.35}, "from the edges of Al₀.₅Ga₀.₅N, eV": {"over_valence": 3.86, "under_conduction": 0.29}, "at the fixed atoms of charge 0": {"vertical_level_eV": -0.05, "relaxation_energy_eV": 3.61}, "eV in a cell of twice the area": 3.53}}, {"charges": "+1/−1", "eV": {"HSE06": 2.71, "HISS": 3.2, "TASK": 2.29, "r²SCAN": 2.1}, "against GaN": {"in the gap": ["HSE06", "HISS", "TASK", "r²SCAN"]}, "in_HSE06": {"both_charges_can_be_the_lowest": true, "mass_weighted_distortion_angstrom_root_u": 7.1, "note": "The two charges differ in their bonds, so the distortion and any relaxation energy include that rebonding, which may have a barrier.", "from the edges of GaN, eV": {"over_valence": 2.71, "under_conduction": 0.5}, "from the edges of Al₀.₅Ga₀.₅N, eV": {"over_valence": 3.01, "under_conduction": 1.14}, "eV in a cell of twice the area": 2.69}}, {"charges": "0/−1", "eV": {"HSE06": 1.86, "HISS": 2.25, "TASK": 1.34, "r²SCAN": 1.34}, "against GaN": {"in the gap": ["HSE06", "HISS", "TASK", "r²SCAN"]}, "in_HSE06": {"both_charges_can_be_the_lowest": false, "mass_weighted_distortion_angstrom_root_u": 2.0, "from the edges of GaN, eV": {"over_valence": 1.86, "under_conduction": 1.35}, "from the edges of Al₀.₅Ga₀.₅N, eV": {"over_valence": 2.16, "under_conduction": 1.98}, "at the fixed atoms of charge 0": {"vertical_level_eV": 3.08, "relaxation_energy_eV": 1.22}, "at the fixed atoms of charge −1": {"vertical_level_eV": 0.87, "relaxation_energy_eV": 0.99}, "eV in a cell of twice the area": 1.86}}], "U = E(q+1) + E(q−1) − 2E(q), in eV, by q": {"0": {"HSE06": -1.7, "HISS": -1.9, "TASK": -1.9, "r²SCAN": -1.5}}, "charge_states": [{"charge": "+1", "formation_energy_eV": {"HSE06": -0.58, "HISS": -1.05, "r²SCAN": 0.05}, "in_HSE06": {"net_spin_moment_mu_B": 0, "atoms": [{"atom": "H321", "bonds_angstrom": {"N197": 1.006}, "iao_charge": 0.24}, {"atom": "Al181", "bonds_angstrom": {"N161": 1.854, "N169": 1.862, "N176": 1.862, "N133": 2.123}, "bond_angles_degrees": [96.5, 97.1, 97.2, 117.5, 117.5, 120.6], "iao_charge": 1.07, "iao_charge_in_the_clean_stack": 1.08}, {"atom": "N197", "bonds_angstrom": {"H321": 1.006, "Al209": 1.909, "Ga217": 1.964, "Ga224": 1.965}, "bond_angles_degrees": [103.1, 103.1, 104.8, 113.4, 115.2, 115.2], "iao_charge": -0.84, "iao_charge_in_the_clean_stack": -0.96}], "new_bonds_angstrom": {"N133–Al181": 2.12, "N197–H321": 1.01}, "broken_bonds_angstrom": {"Al181–N197": 3.03}, "largest_move_of_a_host_atom_angstrom": {"within 5 Å": 0.89, "beyond": 0.05}, "included_correction_for_periodic_images_eV": 0.07, "near_atoms_angstrom": {"Al177": [-1.56, -0.9, -0.87], "Ga190": [0.04, 1.86, -0.86], "Ga186": [1.64, -0.9, -0.85], "N193": [-1.58, -0.91, 1.02], "N206": [0.06, 1.87, 1.1], "N202": [1.66, -0.89, 1.1], "N173": [0.01, -1.84, -1.46], "N169": [-1.56, 0.9, -1.52], "N162": [1.66, 0.95, -1.48], "Ga217": [-1.51, 0.9, 1.73], "Ga221": [0.03, -1.83, 1.68], "Al210": [1.64, 0.94, 1.67], "H321": [-3.17, 1.84, 0.27], "Al183": [0.04, -3.66, -0.87], "N198": [3.19, 1.83, 1.03], "N197": [-3.18, 1.83, 1.27], "Al181": [-3.14, 1.86, -1.75], "N161": [-4.73, 0.94, -1.54], "N176": [-3.17, 3.7, -1.52], "Al209": [-4.78, 0.91, 1.74], "Ga224": [-3.15, 3.74, 1.73], "N133": [-3.14, 1.85, -3.88]}}, "change of HSE06's formation energy in a cell of twice the area, eV": 0.03, "higher_forms_without_the_electronic_search": {"HSE06": [{"eV_higher": 0.05, "net_spin_moment_mu_B": 0, "new_bonds_angstrom": {"N197–H321": 1.04}}], "r²SCAN": [{"eV_higher": 0.04, "net_spin_moment_mu_B": 0, "new_bonds_angstrom": {"N197–H321": 1.04}}, {"eV_higher": 0.09, "net_spin_moment_mu_B": 0, "new_bonds_angstrom": {"N201–H321": 1.04}}]}}, {"charge": "0", "formation_energy_eV": {"HSE06": 2.98, "HISS": 3.1, "r²SCAN": 2.9}, "in_HSE06": {"net_spin_moment_mu_B": 1, "atoms": [{"atom": "H321", "bonds_angstrom": {}, "iao_charge": 0.04}], "largest_move_of_a_host_atom_angstrom": {"within 5 Å": 0.03, "beyond": 0.01}, "hirshfeld_spins": {"H321": 0.35, "N193": 0.08, "N206": 0.06, "N202": 0.06}, "hyperfine_couplings_MHz": [{"atom": "H321", "isotope": "H-1", "isotropic": 1191.2, "principal_values": [1189.6, 1190.2, 1194.0]}, {"atom": "Al177", "isotope": "Al-27", "isotropic": -22.1, "principal_values": [-24.0, -23.8, -18.4]}, {"atom": "N193", "isotope": "N-14", "isotropic": 15.4, "principal_values": [11.3, 11.3, 23.7]}, {"atom": "N206", "isotope": "N-14", "isotropic": 12.2, "principal_values": [8.7, 8.8, 19.1]}], "localised_orbitals": [{"eV": 0.09, "spin": "up", "filling": 1.0, "share_on_the_near_atoms": 0.76, "largest_shares": {"H321": 0.33, "N193": 0.09, "N206": 0.07, "N202": 0.07}}, {"eV": 2.85, "spin": "down", "filling": 0.0, "share_on_the_near_atoms": 0.85, "largest_shares": {"H321": 0.46}}], "included_correction_for_periodic_images_eV": 0.0, "near_atoms_angstrom": {"H321": [0.0, 0.0, 0.0], "Al177": [-1.54, -0.9, -0.87], "Ga190": [0.04, 1.85, -0.86], "Ga186": [1.63, -0.9, -0.86], "N193": [-1.6, -0.93, 1.05], "N206": [0.06, 1.89, 1.12], "N202": [1.67, -0.9, 1.12], "N169": [-1.61, 0.93, -1.48], "N173": [0.01, -1.87, -1.47], "N162": [1.68, 0.96, -1.49], "Ga217": [-1.57, 0.94, 1.68], "Ga221": [0.03, -1.84, 1.68], "Al210": [1.64, 0.94, 1.67], "Al181": [-3.16, 1.86, -0.87], "Al183": [0.04, -3.67, -0.87], "N197": [-3.18, 1.84, 1.02], "N198": [3.19, 1.84, 1.02]}}, "change of HSE06's formation energy in a cell of twice the area, eV": 0.0, "higher_forms_without_the_electronic_search": {"HSE06": [{"eV_higher": 0.09, "net_spin_moment_mu_B": 1, "new_bonds_angstrom": {"N161–H321": 1.06, "Ga185–H321": 1.78}, "broken_bonds_angstrom": {"N161–Ga185": 2.83}}], "r²SCAN": [{"eV_higher": 0.11, "net_spin_moment_mu_B": 1, "new_bonds_angstrom": {"N161–H321": 1.07, "Ga185–H321": 1.76}, "broken_bonds_angstrom": {"N161–Ga185": 2.83}}]}}, {"charge": "−1", "formation_energy_eV": {"HSE06": 4.84, "HISS": 5.35, "r²SCAN": 4.24}, "in_HSE06": {"net_spin_moment_mu_B": 0, "atoms": [{"atom": "H321", "bonds_angstrom": {"Al177": 1.755, "Ga190": 1.841, "Ga186": 1.843}, "bond_angles_degrees": [108.4, 110.0, 110.0], "iao_charge": -0.27}], "new_bonds_angstrom": {"Al177–H321": 1.75, "Ga186–H321": 1.84, "Ga190–H321": 1.84}, "largest_move_of_a_host_atom_angstrom": {"within 5 Å": 0.16, "beyond": 0.03}, "localised_orbitals": [{"eV": 1.23, "spin": "both", "filling": 1.0, "share_on_the_near_atoms": 0.83, "largest_shares": {"H321": 0.36, "N169": 0.09, "N173": 0.09, "N162": 0.07}}], "included_correction_for_periodic_images_eV": 0.1, "near_atoms_angstrom": {"H321": [0.01, 0.0, -0.22], "Al177": [-1.42, -0.83, -0.82], "Ga190": [0.03, 1.74, -0.82], "Ga186": [1.53, -0.85, -0.82], "N193": [-1.63, -0.95, 1.1], "N206": [0.06, 1.91, 1.16], "N202": [1.69, -0.91, 1.16], "N169": [-1.67, 0.97, -1.52], "Ga217": [-1.56, 0.92, 1.67], "N173": [0.01, -1.94, -1.52], "Ga221": [0.03, -1.82, 1.67], "Al210": [1.62, 0.93, 1.67], "N162": [1.72, 0.99, -1.53], "Al181": [-3.17, 1.87, -0.88], "Al183": [0.04, -3.69, -0.88], "N197": [-3.18, 1.84, 1.03], "N198": [3.19, 1.83, 1.03]}}, "change of HSE06's formation energy in a cell of twice the area, eV": 0.0, "higher_forms_without_the_electronic_search": {"HSE06": [{"eV_higher": 0.05, "net_spin_moment_mu_B": 0, "new_bonds_angstrom": {"Al177–H321": 1.76, "Al181–H321": 1.76, "Ga185–H321": 1.87}}], "r²SCAN": [{"eV_higher": 0.06, "net_spin_moment_mu_B": 0, "new_bonds_angstrom": {"Al177–H321": 1.76, "Al181–H321": 1.76, "Ga185–H321": 1.87}}, {"eV_higher": 2.12, "net_spin_moment_mu_B": 0, "new_bonds_angstrom": {"N161–H321": 1.09, "Ga185–H321": 1.75}, "broken_bonds_angstrom": {"N161–Ga185": 2.84}}]}}], "agreement_of_the_functionals": {"formation_energies_of_one_sign": "2 of 3"}, "run_times": ["r²SCAN relaxation in our DFT code, 22 runs (320 to 321 atoms): 85 to 1,307 s each on 16 vCPUs (AMD EPYC, AMD EPYC 9755, Intel Xeon, Intel Xeon 6975P-C).", "search of the defect's forms with the learned potential PET-MAD, 2 runs (321 atoms): 353 to 440 s each on 16 vCPUs (AMD EPYC).", "r²SCAN single point with a search for lower states in our DFT code, 4 runs (320 to 321 atoms): 108 to 272 s each on 32 vCPUs (AMD EPYC, AMD EPYC 9755).", "r²SCAN rough single points on the proposed forms in our DFT code, 7 runs (321 atoms): 186 to 570 s each on 16 vCPUs (AMD EPYC, Intel Xeon, Intel Xeon 6975P-C).", "r²SCAN relaxation in our DFT code, 6 runs (321 atoms): 174 to 387 s each on 32 vCPUs (AMD EPYC, Intel Xeon).", "relaxations with a learned potential, and not DFT, 6 runs (321 atoms): 9 to 18 s each on one shared H100.", "HSE06 relaxation in our DFT code, 7 runs (320 to 321 atoms): 179 to 722 s each on 32 vCPUs (AMD EPYC, Intel Xeon).", "HSE06 single point with a search for lower states in our DFT code (320 atoms): 49 s on one H200.", "HSE06 single point with a search for lower states in our DFT code, 6 runs (321 atoms): 50 to 193 s each on one H100.", "HISS single point with a search for lower states in our DFT code, 3 runs (321 atoms): 68 to 73 s each on one H100.", "HISS single point with a search for lower states in our DFT code (320 atoms): 75 s on one H200.", "TASK single point with a search for lower states in our DFT code, 3 runs (321 atoms): 15 to 19 s each on one H100.", "TASK single point with a search for lower states in our DFT code (320 atoms): 121 s on 32 vCPUs (AMD EPYC).", "r²SCAN relaxation in our DFT code (320 atoms): 13 s on one H100.", "HSE06 relaxation in our DFT code (640 atoms): 41 s on one H200.", "HSE06 relaxation in our DFT code, 3 runs (641 atoms): 41 to 77 s each on one H100."]}